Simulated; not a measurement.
{"formula": "CuZrTiS4", "space_group": "Imma", "property": "relaxed structure and formation energy", "method": {"name": "r²SCAN", "program": "dft", "known_error": "On compounds other than oxides and halides in our tests, it missed measured formation enthalpies by 0.06 eV per atom and volumes by 1.6% on average. Its competing phases and elements may have used one too. Put on one zero, their energies agreed within 0.13 meV per atom in nine of ten, but about one magnetic run in fifty ended in another state."}, "notes": ["A learned potential took the relaxation's first steps, and DFT finished it. No distortion of lower symmetry was looked for, except any that an order of spins or orbitals brings, so the crystal may be unstable against one.", "The hull is built from a list of measured and predicted phases of these elements, in the same method. Most of those were relaxed by a learned potential and then loosely by DFT, which in a few left the potential's cell as it was.", "In our tests the cohesive energies of 22 transition metals missed by 0.4 eV per atom on average, and a compound carries its elements' errors in proportion.", "The states at the Fermi level are averaged over about 0.1 eV.", "A label such as S1 counts that element's sites, in the structure's order.", "Our list of phases has no other structure of this formula, so none was compared.", "The relaxed crystal is itself among the listed phases, one from the Materials Project.", "Without a U, r²SCAN can turn an insulating sulfide or selenide with moments into a metal, as r²SCAN did GaV₄S₈ in our tests, though most such metals had no gap in HSE06 either."], "caution": "Some of these results are doubtful; see the notes after them.", "structure": {"cell": {"a": 7.142, "b": 7.317, "c": 10.186}, "sites": [["Cu", "4e", 0, 0.25, 0.631], ["Zr", "4a", 0, 0, 0], ["Ti", "4c", 0.25, 0.25, 0.25], ["S", "8h", 0, 0.014, 0.2517], ["S", "8i", 0.2495, 0.25, 0.4931]], "relaxed_in": "r²SCAN", "before_relaxation": {"source": "a calculated one from the Materials Project", "space_group": "Imma", "cell": {"a": 7.211, "b": 7.304, "c": 10.247}, "sites": [["Cu", "4e", 0, 0.25, 0.6274], ["Zr", "4a", 0, 0, 0], ["Ti", "4c", 0.25, 0.25, 0.25], ["S", "8h", 0, 0.014, 0.2519], ["S", "8i", 0.2494, 0.25, 0.4918]]}}, "values": {"formation_energy_eV_per_atom": -1.447, "energy_above_hull_meV_per_atom": 5, "cohesive_energy_eV_per_atom": 5.17, "band_gap_eV": 0.0, "states_at_fermi_level_per_eV_per_atom": 0.44, "unenhanced_sommerfeld_coefficient_mJ_per_K2_per_mol_of_atoms": 1.04, "density_g_per_cm3": 4.13, "volume_Å3_per_atom": 19.01, "magnetic_order": "ferromagnetic", "kind_of_order_is_decided_in_this_method": false, "net_moment_μB_per_formula_unit": 0.72, "dimensions_of_bonding": 3, "is_polar": false, "nearest_neighbours_Å": {"Cu–S": 2.27, "Ti–S": 2.48, "Zr–S": 2.56}, "neighbours": {"Cu": "4 S at 2.27 Å [CuS₄ tetrahedron, angles 104 to 116°]", "Zr": "6 S (4 at 2.56 and 2 at 2.57 Å) [ZrS₆ octahedron, angles 87 to 93°]", "Ti": "6 S at 2.48 Å [TiS₆ octahedron]", "S1": "1 Cu at 2.27 Å, 2 Ti at 2.48 Å and 1 Zr at 2.57 Å", "S2": "1 Cu at 2.27 Å, 1 Ti at 2.48 Å and 2 Zr at 2.56 Å"}, "shortest_distances_of_other_pairs_Å": {"Ti–Ti": 3.57, "Zr–Ti": 3.61, "Zr–Zr": 3.66}, "lowest_mixture_of_other_formulas": [{"formula": "CuTi2S4", "space_group": "Fd-3m", "share_of_atoms": 0.5, "formation_energy_eV_per_atom": -1.359, "structure_is_from": "the Materials Project"}, {"formula": "CuZr2S4", "space_group": "Fd-3m", "share_of_atoms": 0.5, "formation_energy_eV_per_atom": -1.546, "structure_is_from": "the Materials Project"}], "energy_above_that_mixture_meV_per_atom": 5}, "notes_on_the_results": {"notes": ["Through its 4 S, Cu shares corners with 6 Zr and 6 Ti. Through its 6 S, Zr shares edges with 2 Zr and 4 Ti, and corners with 6 Cu. Through its 6 S, Ti shares edges with 4 Zr and 2 Ti, and corners with 6 Cu.", "The formation energy is relative to fcc Cu, ω-Zr (lower in r²SCAN than its usual form), ω-Ti (lower in r²SCAN than its usual form) and orthorhombic S₈.", "The magnetic order is undecided, since the lowest states are too close to rank with confidence. DFT often gives a metal weak moments that the real one lacks, so this one's may not be real."]}, "run_times": {"relaxation_and_ground_state": ["The learned potential PET-MAD, first guess at the structure, which DFT may not use (14 atoms): 11 s on 4 vCPUs (AMD EPYC).", "r²SCAN single point, 4 runs (14 atoms): from 11 s (5×5×5 k-mesh, light settings) to 25 s (128 k-points, spin-polarised, light settings) on 4 vCPUs (AMD EPYC), summing to 75 s.", "r²SCAN single point, 7 runs (spin-polarised): from 18 s (14 atoms, 7×7×7 k-mesh) to 2.4 min (28 atoms, 64 k-points, light settings) on 16 vCPUs (AMD EPYC), summing to 6.5 min.", "r²SCAN relaxation, 2 runs (spin-polarised): 21 s (14 atoms, 144 k-points, 5 steps) and 2.9 min (28 atoms, 72 k-points, 8 steps) on 16 vCPUs (AMD EPYC).", "r²SCAN single point, 4 runs (spin-polarised, light settings): from 25 s (14 atoms, 5×5×5 k-mesh) to 3.6 min (28 atoms, 64 k-points) on 16 vCPUs (AMD EPYC), summing to 5.5 min.", "r²SCAN single point with band energies (14 atoms, 384 k-points, bands at 153 k-points, spin-polarised): 42 s on 16 vCPUs (AMD EPYC).", "Together these used 4.3 vCPU-hours."]}}